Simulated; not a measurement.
{"property": "formation energy and charge levels of a defect in a 2D semiconductor or insulator", "host": "monolayer PdS₂ (pentagonal)", "formula": "PdS2", "defect": "P on a site of S", "symbol": "P_S", "series": ["Atoms on a site of S, in monolayer PdS₂, with what is put in changing", "Monolayers with P on the site of an anion, with the host changing"], "method": "Plane-wave PAW DFT in our DFT code, on a free-standing monolayer that repeats only in its plane, with no symmetry and no vibrations. r²SCAN+rVV10 made 65 rough relaxations in a cell of 48 sites at one k-point, from different sites, remade bonds, random moves and net spins, and from the lowest neutral shapes among 120 relaxations in the learned potential PET-MAD and in another. r²SCAN+rVV10 relaxed the lowest few at each charge in the main cell of 72 sites at Γ, and HSE06, which has no dispersion here, relaxed the lowest few of those, and each charge's shape at the next. r²SCAN+rVV10 also tried HSE06's lowest. rev-vdW-DF2 relaxed only r²SCAN+rVV10's lowest, or failing that HSE06's. Each of these three functionals has its own lattice, which is held. Forces were brought under 0.025 eV/Å. The charges from −2 to +2 were tried. The screened hybrid is a single point on HSE06's structure. It is r²SCAN with a share of exact exchange that follows the sheet's calculated screening, from 7% at short range to 100% at long range. Spin–orbit coupling is only in the values that name it, which are single points with any moment along the normal. Each listed charge's lowest state in the main cell was tested by our DFT code's search for lower electronic states. A charged cell is corrected to a lone defect by our own form of the dielectric-slab correction (after Komsa and others, Phys. Rev. X 4, 031044), with r²SCAN+rVV10's static polarisabilities and the far atoms' potentials.", "lab_check_and_known_error": "This kind missed its lab check for levels, sites and ionisation energies, and passed it for the type of doping. The levels were measured by tunnelling in Mo and W dichalcogenides on substrates, while these sheets are free, and are themselves uncertain by 0.1 to 0.35 eV. With spin–orbit shifts added, HSE06's one-electron levels missed 21 measured depths by 0.30 eV on average (14% of the gap, against a mark of 10%), mostly by being shallower, and ordered 87% of clearly different pairs rightly. Its charge transition levels missed 12 by 0.29 eV (15%), the screened hybrid's by 0.27 (14%), and both ordered only 55% rightly. HSE06 had the measured type of doping in 24 of 26 cases, and the site, shape or spin in 10 of 14, some of them measured on thicker crystals, and two hosts' ionisation energies missed by 3% on average. Before doubtful measurements were set aside those were 25 of 29, 10 of 15 and, for three hosts, 6%. No formation energy was checked against a measurement. In r²SCAN+rVV10, and mostly in Mo and W dichalcogenides, a cell about twice as large moved formation energies and levels by 0.02 eV on average (under 1% of the mean energy or gap), though a shallow carrier's can move by 0.2. In that functional VASP repeated 49 formation energies to 0.02 eV on average (0.7% of their mean size), and 99 levels to under 0.01 eV (0.3% of the gap). In 59 cases from across this kind, a search with three times the starts found an HSE06 state that was over 0.1 eV lower (4% of a typical gap) at 10 of 195 charges, by up to 0.85 eV, though at none in a Mo or W dichalcogenide.", "definitions": "A defect counts as named while its guests stay near their sites and no other atom leaves its own by most of a bond. Other defects of the same atoms, such as swaps, weren't searched in full. Charge transition levels are thermodynamic, between the lowest shapes and spins found at each charge, and include the weakly screened energy of charging a sheet in vacuum. Of the band gaps, only the screened hybrid's and G₀W₀'s have that energy too, so a level just beyond another method's edge (a negative depth) can be inside a free sheet's gap. The screened hybrid's depths can be a few tenths of an eV too large, as its gap is mostly wider than G₀W₀'s and lacks spin–orbit coupling. A substrate or a dielectric would narrow the gap, and make donors and acceptors shallower. A carrier spreads over the cell if its mean weight on the outer half of the atoms is over 60% of that on all. A charge that is only such a carrier isn't counted, and a method that doesn't hold a charge has no value for its levels. A defect that is positive at mid-gap acts as a donor, and one that is negative as an acceptor, while a neutral one may still be a deep trap. There two charges are given where a level lies within 0.1 eV, and a neutral defect's spread carrier counts as given up. The screening length is 2π times the in-plane polarisability. One-electron levels are Kohn–Sham eigenvalues above that method's valence band, aligned by the far atoms with no charge correction. They're among the ten bands on either side of the last filled one, less those that spread over the cell. Without spin or spin–orbit coupling each holds two electrons. HSE06's solid reservoirs have r²SCAN+rVV10's cells, which are scaled to its own minimum unless they hold layers, chains or molecules. In a limit that is rich in one of the host's elements, the monolayer sets the other's, and no further compound is considered. A method in which the monolayer is unstable against its elements has no such limits. Heights count from the bent sheet, and nearest atoms are in Å from the defect's middle, with z along the normal. Moments are Hirshfeld's. A small v is a vacancy.", "notes": ["HSE06 suits metals poorly, so its formation energies that rest on metallic Pd are less sure, though the levels don't rest on that. In HSE06, r²SCAN+rVV10 and rev-vdW-DF2 that metal has a cohesion of about 3.0, 4.4 and 4.0 eV an atom.", "At the charge +2, r²SCAN+rVV10 didn't hold a further hole at the defect.", "In r²SCAN+rVV10 the level to the charge -2 lies well inside the conduction band, and isn't listed.", "In HSE06 the charge +1 is stable over less than 0.15 eV, which is within the method's error."], "host_values": {"lattice_constants_Å": {"HSE06": [5.427, 5.524], "r²SCAN+rVV10": [5.407, 5.526], "rev-vdW-DF2": [5.435, 5.551]}, "bonds_in_HSE06_Å": {"S–S": [2.08], "Pd–S": [2.31, 2.32]}, "band_gap_eV": {"HSE06": 2.19, "screened hybrid": 2.76, "r²SCAN+rVV10": 1.44, "rev-vdW-DF2": 1.3, "r²SCAN+rVV10 with spin–orbit coupling": 1.41, "G₀W₀ from r²SCAN, on HSE06's structure": 2.49}, "valence_band_from_the_vacuum_eV": {"HSE06": -6.2, "screened hybrid": -6.53, "r²SCAN+rVV10": -5.75, "rev-vdW-DF2": -5.78, "r²SCAN+rVV10 with spin–orbit coupling": -5.75}, "static_screening_length_in_r²SCAN+rVV10_Å": 24.8, "formation_energy_eV_per_formula_unit": {"HSE06": -1.29, "r²SCAN+rVV10": -0.65, "rev-vdW-DF2": -0.58}}, "formation_energy_when_neutral_eV": {"from black P and α-S": {"HSE06": 0.57, "r²SCAN+rVV10": 0.55, "rev-vdW-DF2": 0.56}, "on the two limits": "They are lower bounds, since a guest's own compounds with the host's elements may form first, which can raise them by several eV.", "S-rich, with P from black P": {"HSE06": 0.57, "r²SCAN+rVV10": 0.55, "rev-vdW-DF2": 0.56}, "Pd-rich, with P from black P": {"HSE06": -0.07, "r²SCAN+rVV10": 0.22, "rev-vdW-DF2": 0.27}}, "charge_with_the_Fermi_level_at_mid_gap": {"HSE06": "0", "screened hybrid": "0", "r²SCAN+rVV10": "0", "rev-vdW-DF2": "0"}, "charges_stable_within_the_gap": {"HSE06": [1, 0, -1], "screened hybrid": [1, 0, -1]}, "charge_transition_levels": [{"transition": "(+1/0)", "from_the_vacuum_eV": {"HSE06": -6.11, "screened hybrid": -6.09, "r²SCAN+rVV10": -5.95, "rev-vdW-DF2": -5.96, "r²SCAN+rVV10 with spin–orbit coupling": -5.95}, "above_the_valence_band_eV": {"HSE06": 0.1, "screened hybrid": 0.44, "r²SCAN+rVV10": -0.2, "rev-vdW-DF2": -0.18, "r²SCAN+rVV10 with spin–orbit coupling": -0.21}, "below_the_conduction_band_eV": {"HSE06": 2.09, "screened hybrid": 2.32, "r²SCAN+rVV10": 1.64, "rev-vdW-DF2": 1.48, "r²SCAN+rVV10 with spin–orbit coupling": 1.62}}, {"transition": "(0/-1)", "from_the_vacuum_eV": {"HSE06": -4.53, "screened hybrid": -4.57, "r²SCAN+rVV10": -4.55, "rev-vdW-DF2": -4.73, "r²SCAN+rVV10 with spin–orbit coupling": -4.55}, "above_the_valence_band_eV": {"HSE06": 1.67, "screened hybrid": 1.96, "r²SCAN+rVV10": 1.2, "rev-vdW-DF2": 1.05, "r²SCAN+rVV10 with spin–orbit coupling": 1.2}, "below_the_conduction_band_eV": {"HSE06": 0.52, "screened hybrid": 0.8, "r²SCAN+rVV10": 0.23, "rev-vdW-DF2": 0.25, "r²SCAN+rVV10 with spin–orbit coupling": 0.22}}], "agreement_of_the_methods": "HSE06, r²SCAN+rVV10 and rev-vdW-DF2 agree on the sign of the formation energy from the elements, and span 0.02 eV, or 4% of the largest. HSE06, screened hybrid, r²SCAN+rVV10 and rev-vdW-DF2 agree on its charge at mid-gap. From the vacuum, the 4 functionals' (+1/0) levels span 0.16 eV, or 7% of HSE06's gap. From the vacuum, the 4 functionals' (0/-1) levels span 0.20 eV, or 9% of HSE06's gap.", "states": [{"charge": 1, "method": "HSE06", "net_spin_μB": 0, "structure": "One P lies 0.61 Å inwards and 0.15 Å sideways from a site of S, with 1 S at 1.98 Å and 2 Pd at 2.20 Å.", "Bader_charges_e": ["P +0.84"], "one_electron_levels_in_the_gap_eV": {"HSE06": ["0.96: empty, 40% on P, 32% on S, 29% on Pd", "1.96: empty, 51% on S, 45% on Pd", "2.08: empty, 51% on S, 46% on Pd", "2.14: empty, 51% on S, 46% on Pd"], "r²SCAN+rVV10 with spin–orbit coupling": ["0.39 (×2): empty", "1.28 (×2): empty", "1.36 (×2): empty"]}, "charge_correction_eV": 0.73, "nearest_atoms": ["P 0.00 0.00 -0.07", "S -1.33 1.38 -0.59", "Pd 2.08 0.72 -0.15", "Pd -0.71 -2.08 -0.17", "S 1.46 -2.65 0.49", "S 2.63 -1.46 -0.77", "S 1.50 2.88 0.50", "S -2.90 -1.49 -0.75", "Pd -3.44 0.68 -0.11", "Pd -0.66 3.52 -0.12"]}, {"charge": 0, "method": "HSE06", "net_spin_μB": 1, "structure": "One P lies 0.26 Å inwards and 0.06 Å sideways from a site of S, with 1 S at 2.07 Å and 2 Pd at 2.25 Å.", "largest_moments_μB": ["P 0.50", "S 0.12", "Pd 0.10", "Pd 0.09"], "Bader_charges_e": ["P +0.52"], "one_electron_levels_in_the_gap_eV": {"HSE06": ["0.24: up, filled, 42% on S, 29% on P, 29% on Pd", "1.60: down, empty, 34% on P, 33% on S, 32% on Pd"], "r²SCAN+rVV10 with spin–orbit coupling": ["0.19: filled", "0.88: empty"]}, "nearest_atoms": ["P 0.00 0.00 0.28", "S -1.22 1.30 -0.76", "Pd -0.64 -2.13 -0.09", "Pd 2.13 0.67 -0.10", "S 1.52 -2.71 0.55", "S 1.52 2.81 0.53", "S 2.67 -1.50 -0.70", "S -2.78 -1.51 -0.72", "Pd -3.35 0.65 -0.09", "Pd -0.62 3.44 -0.11"]}, {"charge": -1, "method": "HSE06", "net_spin_μB": 0, "structure": "One P lies 0.09 Å outwards from a site of S, with 1 S at 2.15 Å and 2 Pd at 2.31 Å.", "Bader_charges_e": ["P +0.31"], "one_electron_levels_in_the_gap_eV": {"HSE06": ["0.08: filled, 67% on S, 30% on Pd", "0.18: filled, 65% on S, 29% on Pd, 5% on P", "0.86: filled, 36% on S, 34% on P, 30% on Pd"], "r²SCAN+rVV10 with spin–orbit coupling": ["0.11 (×2): filled", "0.65 (×2): filled"]}, "charge_correction_eV": 0.72, "nearest_atoms": ["P 0.00 0.00 0.70", "S -1.15 1.23 -0.64", "Pd -0.58 -2.13 0.00", "Pd 2.11 0.62 -0.04", "S 1.52 2.75 0.60", "S 1.56 -2.74 0.62", "S -2.70 -1.48 -0.64", "S 2.67 -1.53 -0.65", "Pd -3.31 0.64 0.00", "Pd -0.61 3.40 -0.02"]}], "lowest_neutral_shapes_of_the_search": [{"method": "r²SCAN+rVV10, roughly, in the small cell", "above_the_lowest_eV": 0.0, "net_spin_μB": 1, "structure": "One P lies 0.26 Å inwards and 0.05 Å sideways from a site of S, with 1 S at 2.08 Å and 2 Pd at 2.25 Å."}, {"method": "r²SCAN+rVV10, roughly, in the small cell", "above_the_lowest_eV": 1.25, "net_spin_μB": 1, "structure": "One S lies 0.24 Å outwards and 0.97 Å sideways from a site of S, with 1 P at 2.06 Å and 2 Pd at 2.39 and 2.42 Å. From it, that site's other neighbours are 1 Pd at 3.57 Å. One P lies 1.06 Å sideways from a site of S, with 1 S at 2.06 Å and 2 Pd at 2.31 Å. From it, that site's other neighbours are 1 Pd at 3.56 Å. Those two sites are 2.10 Å apart. The sheet bends by 0.7 Å across the cell."}], "run_times": ["r²SCAN+rVV10 single point in our DFT code (48 atoms): 17 s on 4 vCPUs (AMD EPYC).", "r²SCAN+rVV10 rough relaxations of the search, up to eight in turn, in our DFT code, 14 runs (48 atoms): 56 to 2,498 s each on 4 vCPUs (AMD EPYC, Intel Xeon).", "relaxations with a learned potential, and not DFT (48 atoms): 11 s on one shared H100.", "relaxations with the learned potential PET-MAD, and not DFT (48 atoms): 78 s on 16 vCPUs (Intel Xeon).", "r²SCAN+rVV10 single point in our DFT code, 5 runs (72 atoms): 18 to 128 s each on 16 vCPUs (AMD EPYC, Intel Xeon).", "r²SCAN+rVV10 relaxation in our DFT code, 8 runs (72 atoms): 44 to 215 s each on 16 vCPUs (AMD EPYC, Intel Xeon).", "HSE06 single point in our DFT code (72 atoms): 10 s on one H200.", "HSE06 relaxation in our DFT code, 3 runs (72 atoms): 10 to 15 s each on one H100.", "HSE06 search for a lower electronic state in our DFT code, 3 runs (72 atoms): 23 to 27 s each on one H100.", "r²SCAN+rVV10 search for a lower electronic state in our DFT code, 3 runs (72 atoms): 147 to 466 s each on 16 vCPUs (AMD EPYC, Intel Xeon).", "screened hybrid single point in our DFT code (72 atoms): 20 s on one H100.", "screened hybrid single point with a search for a lower electronic state in our DFT code, 3 runs (72 atoms): 29 to 51 s each on one H100.", "rev-vdW-DF2 single point in our DFT code (72 atoms): 16 s on 16 vCPUs (AMD EPYC).", "rev-vdW-DF2 relaxation with a search for a lower electronic state in our DFT code, 3 runs (72 atoms): 36 to 221 s each on 16 vCPUs (AMD EPYC, Intel Xeon).", "r²SCAN+rVV10 spin–orbit single point in our DFT code (72 atoms): 13 s on one H100.", "r²SCAN+rVV10 spin–orbit single point with a search for a lower electronic state in our DFT code, 3 runs (72 atoms): 13 to 25 s each on one H100."]}